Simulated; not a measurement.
{"series": "Ions by the loss of iBu from Al(iBu)X2, in the gas", "what_changes": "the ligand X", "about": "These values are gathered from the members' own records, and the series may have further members that aren't given here. A pair of members is compared in the methods that have both. The methods disagree on it if two put it in opposite orders, each by more than any stated margin, and it's otherwise too close to tell if one is within that margin. Signs are counted likewise. A percentage is null where the mean size is within the margin. Agreement between methods doesn't show that they're right.", "quantities": [{"quantity": "the threshold at 0 K of dissociative attachment, with the electron on what is lost, in eV", "methods_and_checks": ["A threshold is the least energy that an electron has to bring for the parts at rest, with no barrier or resonance calculated, and a negative one means that the step gives out energy. Single points in PySCF, in a triple-zeta basis with diffuse functions (quadruple zeta for CCSD(T)), on ωB97X-D3(BJ) structures, with a shared spin–orbit shift and, unless the value is vertical, zero-point energy. A member may never have been made. Each ion has the lowest form that any start reached. Other isomers weren't searched for, and may lie lower. Thresholds of attachment aren't checked against measurements."], "members": [{"member": "e⁻ + AlH2(iBu) → AlH2 + iBu⁻ (X = H)", "ωB97M-V": 3.33, "PBE0-D3(BJ)": 3.22, "r²SCAN-D4": 3.1, "B2GP-PLYP-D3(BJ)": 3.27, "CCSD(T)": 3.23}, {"member": "e⁻ + AlMe2(iBu) → AlMe2 + iBu⁻ (X = Me)", "ωB97M-V": 3.4, "PBE0-D3(BJ)": 3.26, "r²SCAN-D4": 3.15, "B2GP-PLYP-D3(BJ)": 3.31, "CCSD(T)": 3.29}, {"member": "e⁻ + Al(iBu)Cl2 → AlCl2 + iBu⁻ (X = Cl)", "ωB97M-V": 3.45, "PBE0-D3(BJ)": 3.34, "r²SCAN-D4": 3.2, "B2GP-PLYP-D3(BJ)": 3.37, "CCSD(T)": 3.34}], "agreement": {"margin": 0.05, "all methods": {"on_each_member's_sign": {"agree": 3, "disagree": 0}, "on_each_pair's_order": {"agree": 1, "disagree": 0, "too_close_to_tell": 2}}, "PBE0-D3(BJ) against ωB97M-V": {"on_each_member's_sign": {"agree": 3, "disagree": 0}, "on_each_pair's_order": {"agree": 1, "disagree": 0, "too_close_to_tell": 2}, "mean_difference": -0.12, "mean_absolute_difference_as_percent_of_the_mean_size": 3.5, "mean_absolute_difference_in_changes_between_members_as_percent_of_their_mean_size": 25.0}, "r²SCAN-D4 against ωB97M-V": {"on_each_member's_sign": {"agree": 3, "disagree": 0}, "on_each_pair's_order": {"agree": 1, "disagree": 0, "too_close_to_tell": 2}, "mean_difference": -0.243, "mean_absolute_difference_as_percent_of_the_mean_size": 7.2, "mean_absolute_difference_in_changes_between_members_as_percent_of_their_mean_size": 16.7}, "B2GP-PLYP-D3(BJ) against ωB97M-V": {"on_each_member's_sign": {"agree": 3, "disagree": 0}, "on_each_pair's_order": {"agree": 1, "disagree": 0, "too_close_to_tell": 2}, "mean_difference": -0.0767, "mean_absolute_difference_as_percent_of_the_mean_size": 2.3, "mean_absolute_difference_in_changes_between_members_as_percent_of_their_mean_size": 25.0}, "CCSD(T) against ωB97M-V": {"on_each_member's_sign": {"agree": 3, "disagree": 0}, "on_each_pair's_order": {"agree": 2, "disagree": 0, "too_close_to_tell": 1}, "mean_difference": -0.107, "mean_absolute_difference_as_percent_of_the_mean_size": 3.1, "mean_absolute_difference_in_changes_between_members_as_percent_of_their_mean_size": 8.3}}}, {"quantity": "the threshold at 0 K of dissociative ionisation, in eV", "methods_and_checks": ["A threshold is the least energy that an electron has to bring for the parts at rest, with no barrier or resonance calculated, and a negative one means that the step gives out energy. Single points in PySCF, in a triple-zeta basis with diffuse functions (quadruple zeta for CCSD(T)), on ωB97X-D3(BJ) structures, with a shared spin–orbit shift and, unless the value is vertical, zero-point energy. A member may never have been made. Each ion has the lowest form that any start reached. Other isomers weren't searched for, and may lie lower. The check that follows covers only the members that are marked as within it. On 16 measured thresholds of dissociative ionisation (of halomethanes, three hydrides and three carbonyls), ωB97M-V is off by a mean of 0.25 eV (2.1%), which passes the limit of 3% that was set beforehand, as do its trends."], "members": [{"member": "e⁻ + AlH2(iBu) → AlH2⁺ + iBu + 2 e⁻ (X = H)", "ωB97M-V": 10.37, "PBE0-D3(BJ)": 10.37, "r²SCAN-D4": 10.3, "B2GP-PLYP-D3(BJ)": 10.31, "CCSD(T)": 10.43}, {"member": "e⁻ + AlMe2(iBu) → AlMe2⁺ + iBu + 2 e⁻ (X = Me)", "ωB97M-V": 9.46, "PBE0-D3(BJ)": 9.39, "r²SCAN-D4": 9.32, "B2GP-PLYP-D3(BJ)": 9.4, "CCSD(T)": 9.56}, {"member": "e⁻ + Al(iBu)Cl2 → AlCl2⁺ + iBu + 2 e⁻ (X = Cl)", "ωB97M-V": 11.25, "PBE0-D3(BJ)": 11.21, "r²SCAN-D4": 11.07, "B2GP-PLYP-D3(BJ)": 11.18, "CCSD(T)": 11.26}], "agreement": {"margin": 0.05, "all methods": {"on_each_member's_sign": {"agree": 3, "disagree": 0}, "on_each_pair's_order": {"agree": 3, "disagree": 0}}, "PBE0-D3(BJ) against ωB97M-V": {"on_each_member's_sign": {"agree": 3, "disagree": 0}, "on_each_pair's_order": {"agree": 3, "disagree": 0}, "mean_difference": -0.0367, "mean_absolute_difference_as_percent_of_the_mean_size": 0.4, "mean_absolute_difference_in_changes_between_members_as_percent_of_their_mean_size": 3.9}, "r²SCAN-D4 against ωB97M-V": {"on_each_member's_sign": {"agree": 3, "disagree": 0}, "on_each_pair's_order": {"agree": 3, "disagree": 0}, "mean_difference": -0.13, "mean_absolute_difference_as_percent_of_the_mean_size": 1.3, "mean_absolute_difference_in_changes_between_members_as_percent_of_their_mean_size": 6.1}, "B2GP-PLYP-D3(BJ) against ωB97M-V": {"on_each_member's_sign": {"agree": 3, "disagree": 0}, "on_each_pair's_order": {"agree": 3, "disagree": 0}, "mean_difference": -0.0633, "mean_absolute_difference_as_percent_of_the_mean_size": 0.6, "mean_absolute_difference_in_changes_between_members_as_percent_of_their_mean_size": 0.6}, "CCSD(T) against ωB97M-V": {"on_each_member's_sign": {"agree": 3, "disagree": 0}, "on_each_pair's_order": {"agree": 3, "disagree": 0}, "mean_difference": 0.0567, "mean_absolute_difference_as_percent_of_the_mean_size": 0.5, "mean_absolute_difference_in_changes_between_members_as_percent_of_their_mean_size": 5.0}}}, {"quantity": "the threshold at 0 K of dissociative attachment, with the electron on what remains, in eV", "methods_and_checks": ["A threshold is the least energy that an electron has to bring for the parts at rest, with no barrier or resonance calculated, and a negative one means that the step gives out energy. Single points in PySCF, in a triple-zeta basis with diffuse functions (quadruple zeta for CCSD(T)), on ωB97X-D3(BJ) structures, with a shared spin–orbit shift and, unless the value is vertical, zero-point energy. A member may never have been made. Each ion has the lowest form that any start reached. Other isomers weren't searched for, and may lie lower. Thresholds of attachment aren't checked against measurements."], "members": [{"member": "e⁻ + AlH2(iBu) → AlH2⁻ + iBu (X = H)", "ωB97M-V": 2.29, "PBE0-D3(BJ)": 2.15, "r²SCAN-D4": 2.08, "B2GP-PLYP-D3(BJ)": 2.33, "CCSD(T)": 2.22}, {"member": "e⁻ + AlMe2(iBu) → AlMe2⁻ + iBu (X = Me)", "ωB97M-V": 2.54, "PBE0-D3(BJ)": 2.42, "r²SCAN-D4": 2.34, "B2GP-PLYP-D3(BJ)": 2.5, "CCSD(T)": 2.41}, {"member": "e⁻ + Al(iBu)Cl2 → AlCl2⁻ + iBu (X = Cl)", "ωB97M-V": 1.09, "PBE0-D3(BJ)": 1.04, "r²SCAN-D4": 1.03, "B2GP-PLYP-D3(BJ)": 1.12, "CCSD(T)": 1.09}], "agreement": {"margin": 0.05, "all methods": {"on_each_member's_sign": {"agree": 3, "disagree": 0}, "on_each_pair's_order": {"agree": 3, "disagree": 0}}, "PBE0-D3(BJ) against ωB97M-V": {"on_each_member's_sign": {"agree": 3, "disagree": 0}, "on_each_pair's_order": {"agree": 3, "disagree": 0}, "mean_difference": -0.103, "mean_absolute_difference_as_percent_of_the_mean_size": 5.2, "mean_absolute_difference_in_changes_between_members_as_percent_of_their_mean_size": 6.2}, "r²SCAN-D4 against ωB97M-V": {"on_each_member's_sign": {"agree": 3, "disagree": 0}, "on_each_pair's_order": {"agree": 3, "disagree": 0}, "mean_difference": -0.157, "mean_absolute_difference_as_percent_of_the_mean_size": 7.9, "mean_absolute_difference_in_changes_between_members_as_percent_of_their_mean_size": 10.3}, "B2GP-PLYP-D3(BJ) against ωB97M-V": {"on_each_member's_sign": {"agree": 3, "disagree": 0}, "on_each_pair's_order": {"agree": 3, "disagree": 0}, "mean_difference": 0.01, "mean_absolute_difference_as_percent_of_the_mean_size": 1.9, "mean_absolute_difference_in_changes_between_members_as_percent_of_their_mean_size": 5.5}, "CCSD(T) against ωB97M-V": {"on_each_member's_sign": {"agree": 3, "disagree": 0}, "on_each_pair's_order": {"agree": 3, "disagree": 0}, "mean_difference": -0.0667, "mean_absolute_difference_as_percent_of_the_mean_size": 3.4, "mean_absolute_difference_in_changes_between_members_as_percent_of_their_mean_size": 9.0}}}]}